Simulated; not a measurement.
{"formula": "TlAg2ReBr8", "space_group": "P2/m", "property": "magnetic ground state among collinear orders", "method": {"name": "r²SCAN+rVV10", "program": "dft", "known_error": "On insulators without a U in our tests, it told rightly whether a magnet has a net moment or is an antiferromagnet in 124 of 135, missed measured ordered moments by 0.4 μB on average, and gave an order to 9 of 22 that really have none. Its competing phases and elements may have used any of our builds. Put on one zero, their energies agreed within 0.13 meV per atom in nine of ten, but about one magnetic run in fifty ended in another state."}, "notes": ["The moments are spins alone, and a site's is that within a sphere whose radius is about 0.4 of its atom's shortest bond. That holds only a third to three quarters of a 4d or 5d ion's spin.", "A label such as Br2 counts that element's sites, in the structure's order.", "The values with spin–orbit coupling rest on a further run, with no atom moved and the spins started along c. All the others leave it out.", "Without a U, the gap in r²SCAN+rVV10 of a compound with moments on an open d shell can be several times too narrow.", "The magnetic orders were compared without spin–orbit coupling, which is strong on Re, and can change which is lowest."], "caution": "Some of these results are doubtful; see the notes after them.", "values": {"magnetic_order": "antiferromagnetic", "kind_of_order_is_decided_in_this_method": true, "net_moment_μB_per_formula_unit": 0.0, "site_moments_μB": {"Tl": [0.13, -0.13], "Re": [1.7, -1.7], "Br2": [0.03, -0.03], "Br1": [0.06, -0.06]}, "with_spin_orbit": {"sizes_of_spin_moments_μB": {"Re": 1.65}}, "without_it_on_the_same_k_points": {"sizes_of_spin_moments_μB": {"Re": 1.7}}, "list_of_orders": [{"order": "the ground state's order (spins opposed in none of the Re–Re pairs at 6.01 Å, all at 6.81 Å and none at 8.36 Å)", "energy_meV_per_magnetic_atom": -26}, {"order": "spins opposed in all of the Re–Re pairs at 6.01 Å, none at 6.81 Å and none at 8.36 Å", "energy_meV_per_magnetic_atom": -15.7}, {"order": "parallel spins", "energy_meV_per_magnetic_atom": 0}, {"order": "spins opposed in all of the Re–Re pairs at 6.01 Å, none at 6.81 Å and all at 8.36 Å", "energy_meV_per_magnetic_atom": 30}]}, "structure": {"cell": {"a": 6.01, "b": 8.36, "c": 6.808, "beta": 95.18}, "sites": [["Tl", "1a", 0, 0, 0], ["Ag", "2k", 0, 0.2287, 0.5], ["Re", "1b", 0, 0.5, 0], ["Br", "2m", 0.2859, 0, 0.6718], ["Br", "2n", 0.224, 0.5, 0.7065], ["Br", "4o", 0.2523, 0.2894, 0.16]], "relaxed_in": "r²SCAN+rVV10", "starting_structure": "a calculated one from the Alexandria database"}, "ground_state": {"method": "r²SCAN+rVV10", "program": "dft", "energy_above_hull_meV_per_atom": 38}, "notes_on_the_results": {"notes": ["By their coarse meshes of k-points, the list's energies can be several meV off.", "The crystal's relaxation began in space group P-1 with 12 atoms in the primitive cell, and ended within 0.03 Å of the higher symmetry of space group P2/m.", "Spins are parallel out to 6.01 Å, and opposed in all of the Re–Re pairs at 6.81 Å and in none at 8.36 Å. The spins form alternating (001) layers, 6.8 Å apart. With its spins parallel, the net moment is 2.12 μB per formula unit, which counts the spin outside the spheres too.", "This is the lowest state found from 23 collinear starts. The list's distances and energies, per Re, are from rougher runs with fewer k-points, on one structure close to the final one. With the two compared states relaxed and with the full k-points, this state lies 27 meV per Re below parallel spins. The list leaves out further states, from +32 up."]}}